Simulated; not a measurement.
{"reaction": "[Zn(OSiMe3)2]2 → 2 Zn(OSiMe3)2", "what": "Splitting the dimer of bis(trimethylsiloxo)zinc, in the gas", "ligands": {"OSiMe3": "trimethylsiloxo"}, "about": "Each species is calculated as one uncharged molecule in vacuum, in its lowest form found, whatever its form in a real solid, liquid or vapour. Molecules are chosen to fill series, and some have never been made.", "series": ["Splitting the dimer of ZnZ2, in the gas"], "method": {"program": "The DFT code, in Gaussian basis sets, with all electrons and scalar relativity (X2C).", "structures": "Shapes, conformers and spins were searched with the learned potential OrbMol-v2. The lowest few of each spin were then relaxed in PBE0-D3(BJ), which also gave the harmonic vibrations. That used x2c-TZVPPall on C and H, and the energies' basis on other atoms.", "energies": "Single points on those structures, each with a search for lower electronic states, in x2c-TZVPPall (quadruple zeta from K on) with added diffuse functions, and with no counterpoise correction. Open shells are unrestricted, and so is a singlet where that lowers it. Each species has the spin that is lowest in ωB97M-V, which is the main method. ωB97M(2) is a double hybrid.", "thermal_terms": "An ideal gas at 1 bar, of rigid rotors with PBE0-D3(BJ)'s unscaled harmonic vibrations. The entropy of modes under about 100 cm⁻¹ is damped by Grimme's formula. Only one conformer counts, so entropies and free energies of floppy molecules are rough. All the methods share these terms, and the spin–orbit shift.", "charges_and_bond_orders": "Intrinsic charges and spin populations come from the DFT code's own form of intrinsic atomic orbitals, and bond orders are Wiberg–Mayer indices in similar orbitals.", "spin_orbit_coupling": "Only degenerate radicals' first-order lowering is counted, from their PBE0 orbitals, or for a free atom from the DFT code's built-in PBE atom."}, "check_against_measurements": "This reaction counts as unchecked, as the check had too few cases like it. On 20 measured enthalpies of splitting dimers (halides of Li, Na, K, Al, Ga, In, Sn and Fe, and Al2Me6), ωB97M-V is off by a mean of 5 kJ/mol (3.1%), and passes the marks that were set beforehand.", "check_of_the_search": "Of 139 random reactions that were searched again, with 2.5 times the effort and other random starts, 0 of 263 species and 2 of 32 saddles came out over 4 kJ/mol lower. The largest fall in a barrier was 41 kJ/mol (13%). The reaction enthalpies moved by a mean of 0.1 kJ/mol (0.04%). That leaves out 1 whose repeat hadn't ended.", "products_less_reactants": {"enthalpy_at_298_K_kJ_per_mol": {"ωB97M-V": 166.2, "PBE0-D3(BJ)": 165.8, "r²SCAN-D4": 161.9, "ωB97M(2)": 164.6}, "agreement": "The 4 values agree on its sign. They span 4 kJ/mol, or 3% of ωB97M-V's.", "its_parts_kJ_per_mol": {"ωB97M-V electronic energy": 171.0, "spin–orbit shift": 0.0, "PBE0-D3(BJ) zero-point energy": -3.3, "heating to 298 K": -1.6}, "PBE0-D3(BJ)_entropy_at_298_K_J_per_mol_K": 233, "ωB97M-V_Gibbs_energy_at_1_bar_kJ_per_mol": {"298 K": 97, "500 K": 46, "700 K": -4}, "D3(BJ)_dispersion's_part_of_PBE0's_value_kJ_per_mol": 36.8}, "ceilings_on_the_rate": {"method": "A rough ceiling, as no path was searched: the equilibrium constant, times the rate at which the two products would rejoin if every collision of hard spheres 5 Å across did so, and at most kT/h. A barrier to rejoining, a change of spin or the need to line up makes the real rate lower, perhaps by powers of ten. It's the forward rate alone, in the high-pressure limit, so a small molecule at a reactor's pressure can be far slower, and a surface far faster. The rates aren't checked against measurements, and an error of 10 kJ/mol changes one 8-fold at 300 °C. The methods share their entropies, whose error can be tenfold too, and isn't in the spread.", "200 °C": {"log10_of_the_rate_per_s": {"ωB97M-V": 3.4, "PBE0-D3(BJ)": 3.4, "r²SCAN-D4": 3.9, "ωB97M(2)": 3.6}, "spread_across_methods_in_powers_of_ten": 0.5, "in_ωB97M-V": {"set_by": "the products' parting", "ΔH_kJ_per_mol": 163, "log10_of_the_prefactor_of_exp(−ΔH/RT)_per_s": 21.4}}, "300 °C": {"log10_of_the_rate_per_s": {"ωB97M-V": 6.7, "PBE0-D3(BJ)": 6.7, "r²SCAN-D4": 7.1, "ωB97M(2)": 6.8}, "spread_across_methods_in_powers_of_ten": 0.4, "in_ωB97M-V": {"set_by": "the products' parting", "ΔH_kJ_per_mol": 162, "log10_of_the_prefactor_of_exp(−ΔH/RT)_per_s": 21.4}}, "400 °C": {"log10_of_the_rate_per_s": {"ωB97M-V": 9.0, "PBE0-D3(BJ)": 9.0, "r²SCAN-D4": 9.3, "ωB97M(2)": 9.1}, "spread_across_methods_in_powers_of_ten": 0.3, "in_ωB97M-V": {"set_by": "the products' parting", "ΔH_kJ_per_mol": 160, "log10_of_the_prefactor_of_exp(−ΔH/RT)_per_s": 21.4}}}, "species": [{"species": "[Zn(OSiMe3)2]2", "name": "bis(trimethylsiloxo)zinc dimer", "formula": "C12H36O4Si4Zn2", "spin": "singlet", "starts_relaxed": {"by the learned potential": 72, "by DFT, until clearly higher": 2}, "in_PBE0-D3(BJ)": {"bonds_to_the_centre": [{"ligand": "OSiMe3", "count": 2, "distances_Å": {"Zn–O": 1.777}, "bond_order": 0.43, "relaxed_force_constant_N_per_m": 335, "ligand's_intrinsic_charge_e": -0.75}, {"ligand": "OSiMe3", "count": 2, "binds": "bridging", "distances_Å": {"Zn–O": [1.908, 1.949]}, "sum_of_those_bonds'_orders": 0.48, "ligand's_intrinsic_charge_e": -0.74}], "angles_degrees": {"O–Zn–O": [85, 129, 146]}, "distance_between_the_centres_Å": 2.842, "bond_order_between_the_centres": 0.0, "centre's_charge_e": {"intrinsic": 1.49, "Bader": 1.32}, "dipole_moment_D": 0.03, "highest_filled_level_eV": -7.45, "orbital_gap_eV": 6.41, "zero_point_energy_kJ_per_mol": 1211.5, "entropy_at_298_K_J_per_mol_K": 987, "strongest_harmonic_infrared_bands_[cm⁻¹,km/mol]": [[849, 289], [863, 509], [883, 1108], [1003, 1094], [1269, 240]], "atoms_Å": "Zn 0.000 0.000 0.000; C 0.935 -4.069 -0.213; Si -0.604 -3.049 -0.527; C -0.738 -2.695 -2.368; C -2.109 -4.013 0.021; O -0.546 -1.660 0.322; H 1.032 -4.296 0.851; H 0.902 -5.017 -0.756; H 1.838 -3.539 -0.523; H -1.628 -2.101 -2.588; H 0.132 -2.147 -2.739; H -0.808 -3.621 -2.946; H -2.062 -4.224 1.092; H -3.024 -3.447 -0.167; H -2.188 -4.967 -0.506; C -2.937 0.583 1.951; Si -1.655 1.931 2.061; C -2.417 3.613 1.789; C -0.770 1.872 3.702; O -0.546 1.666 0.851; H -3.644 0.646 2.782; H -3.507 0.658 1.022; H -2.470 -0.405 1.975; H -2.909 3.670 0.815; H -1.667 4.406 1.834; H -3.167 3.828 2.554; H -0.316 0.891 3.864; H 0.021 2.623 3.754; H -1.461 2.059 4.528; Zn 0.626 2.766 -0.177; C -0.190 6.882 0.169; Si 1.306 5.781 0.410; C 1.461 5.351 2.233; C 2.843 6.698 -0.133; O 1.165 4.430 -0.489; H -0.300 7.153 -0.884; H -0.102 7.806 0.746; H -1.110 6.380 0.480; H 2.327 4.708 2.411; H 0.574 4.829 2.602; H 1.586 6.249 2.844; H 2.784 6.952 -1.194; H 3.735 6.083 0.013; H 2.976 7.626 0.428; C 3.537 2.211 -2.159; Si 2.281 0.836 -2.238; C 3.079 -0.824 -1.940; C 1.389 0.846 -3.878; O 1.172 1.101 -1.029; H 4.241 2.147 -2.993; H 4.113 2.163 -1.232; H 3.052 3.189 -2.198; H 3.572 -0.854 -0.965; H 2.346 -1.634 -1.971; H 3.833 -1.035 -2.701; H 0.914 1.813 -4.058; H 0.614 0.077 -3.911; H 2.081 0.656 -4.703"}}, {"species": "Zn(OSiMe3)2", "name": "bis(trimethylsiloxo)zinc", "formula": "C6H18O2Si2Zn", "spin": "singlet", "starts_relaxed": {"by the learned potential": 32, "by DFT, until clearly higher": 3}, "in_PBE0-D3(BJ)": {"bonds_to_the_centre": [{"ligand": "OSiMe3", "count": 2, "distances_Å": {"Zn–O": 1.741}, "bond_order": 0.46, "relaxed_force_constant_N_per_m": 389, "ligand's_intrinsic_charge_e": -0.72}], "angles_degrees": {"O–Zn–O": [177]}, "centre's_charge_e": {"intrinsic": 1.45, "Bader": 1.26}, "dipole_moment_D": 0.96, "highest_filled_level_eV": -7.66, "orbital_gap_eV": 6.7, "zero_point_energy_kJ_per_mol": 604.1, "entropy_at_298_K_J_per_mol_K": 610, "strongest_harmonic_infrared_bands_[cm⁻¹,km/mol]": [[756, 75], [854, 422], [994, 852], [1008, 156], [1272, 224]], "atoms_Å": "Zn 0.000 0.000 0.000; C -0.015 -0.554 3.593; Si 0.020 -1.982 2.378; C -1.225 -3.280 2.876; C 1.740 -2.719 2.355; O -0.382 -1.454 0.878; H -1.002 -0.087 3.622; H 0.224 -0.889 4.606; H 0.716 0.216 3.326; H -1.225 -4.108 2.164; H -2.233 -2.862 2.904; H -0.999 -3.686 3.865; H 1.803 -3.537 1.634; H 2.016 -3.113 3.336; H 2.488 -1.971 2.078; C 2.563 2.999 -1.766; Si 1.105 2.818 -0.613; C -0.076 4.246 -0.850; C 1.710 2.791 1.165; O 0.323 1.418 -0.958; H 2.235 2.985 -2.808; H 3.276 2.182 -1.630; H 3.092 3.939 -1.592; H 0.416 5.203 -0.665; H -0.463 4.259 -1.872; H -0.928 4.168 -0.171; H 2.236 3.715 1.419; H 2.405 1.965 1.337; H 0.878 2.687 1.868"}}], "notes_on_the_results": {"remarks": ["The dimer is bridged by 2 OSiMe3."]}, "run_times": ["search over shapes, conformers and spins, with the learned potential OrbMol-v2, 2 runs (29 to 58 atoms): 98 to 1,261 s each on 4 vCPUs (AMD EPYC, Intel Xeon).", "PBE0-D3(BJ) relaxations and vibrations, in the DFT code (58 atoms): 800 s on 32 vCPUs (Intel Xeon).", "single points in four functionals, with PBE0's charges and bond orders, in the DFT code (58 atoms): 737 s on 32 vCPUs (Intel Xeon).", "PBE0-D3(BJ) relaxations and vibrations, in the DFT code (29 atoms): 474 s on 16 vCPUs (AMD EPYC).", "single points in four functionals, with PBE0's charges and bond orders, in the DFT code (29 atoms): 189 s on 16 vCPUs (AMD EPYC)."]}